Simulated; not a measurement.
{"formula": "Ca3CuSi3", "space_group": "C2/m", "property": "orbital make-up of the electronic states", "method": {"name": "r²SCAN, with Löwdin's projections of the states", "program": "our DFT code", "known_error": "In our tests on 61 crystals, our DFT code and VASP agreed within 0.05 eV on a centre and 1 point on a share nine times in ten, but another choice of orbitals often changes a share by 10 to 60% of itself, and typically moves a centre by 0.1 eV, or by 0.3 for an early metal's d and 0.7 for a metal's p."}, "notes": ["Our DFT code projects the states on free atoms' orbitals, made orthogonal by Löwdin's method, and our own script averages over energy, so counts and shares are approximate.", "A shell's centre is the mean energy of the middle 80% of its filled states, over all its element's atoms, and its marks are the means around their 10% and 90% points. Its count includes its share of the bonds, so a formally empty shell has one too.", "Energies are from the Fermi level, and states are counted down to −12 eV, or −17 for Si 3p. A shell may have gaps between its marks, so its centre is a mean and needn't be a level. Weight in a distant band can pull a mark far out, and the centre too.", "Densities of states are of both spins, and are converged to about 5%, except beside narrow peaks and in dips. Those at the Fermi level are averaged over about 0.1 eV, so beside a steep edge they take in its tail.", "The rest of the states lies in shells that aren't named, such as most elements' outer s, or in no orbital, as between the atoms. Most metals' empty p shells aren't projected on, so their neighbours' counts and shares take in part of that weight.", "The empty d shell of Ca is projected on for the shares, and not for the counts.", "The d shell of Ca is wide enough to take in part of the neighbours' states, so its weight at the Fermi level can be too high."], "values": {"filled_shells": {"Cu 3d": {"electrons_per_atom": 9.8, "centre_eV": -3.11, "lower_mark_eV": -3.7, "upper_mark_eV": -2.2}, "Si 3p": {"electrons_per_atom": 3.7, "centre_eV": -2.34, "lower_mark_eV": -5.4, "upper_mark_eV": -0.6}}, "states_at_the_fermi_level_per_eV_per_atom": 0.23, "mean_states_per_eV_per_atom_in_ranges_from_the_fermi_level": {"−1.5 to 0 eV": 0.51, "−0.3 to 0 eV": 0.3, "0 to 0.3 eV": 0.19, "0 to 1.5 eV": 0.36}, "shares_at_the_fermi_level_percent": {"Si 3p": 50, "Ca 3d": 34, "Cu 3d": 6, "the rest": 9}, "states_at_the_fermi_level_per_eV_per_atom_of_its_element": {"Ca 3d": 0.19, "Cu 3d": 0.1, "Si 3p": 0.27}}, "structure": {"cell": {"a": 10.476, "b": 4.376, "c": 14.028, "beta": 111.49}, "sites": [["Ca", "4i", 0.0448, 0, 0.3832], ["Ca", "4i", 0.1007, 0, 0.9212], ["Ca", "4i", 0.2523, 0, 0.2299], ["Cu", "4i", 0.246, 0, 0.6027], ["Si", "4i", 0.3742, 0, 0.4594], ["Si", "4i", 0.3967, 0, 0.9238], ["Si", "4i", 0.4486, 0, 0.7684]], "relaxed_in": "r²SCAN", "starting_structure": "a calculated one from the Alexandria database"}, "ground_state": {"method": "r²SCAN", "program": "our DFT code", "energy_above_hull_meV_per_atom": 5, "magnetic_order": "none"}, "notes_on_the_results": {"notes": ["Within 1.5 eV of the Fermi level the density of states, per eV and atom and averaged over about 0.1 eV, is highest (0.71) at −1.40 eV. Within 1.5 eV of the Fermi level it is lowest (0.17) at +0.30 eV."]}, "run_times": {"this_property": ["Our DFT code, r²SCAN single point with density of states, 2 runs (14 atoms, 9×9×9 k-mesh, 17×17×17 k-mesh for the density of states): 3.5 to 13 min each on 16 vCPUs (AMD EPYC).", "Of these, the runs added for the analysis of the shells (methods run: r²SCAN) used 3.4 vCPU-hours.", "Of these, the runs added for the analysis of the Fermi level (methods run: r²SCAN) used 55 vCPU-minutes.", "A calculation may also rest on runs that weren't added for it."]}}